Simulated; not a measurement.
{"step": "C2H2* → 2 CH*", "face": "Ni₂Al₃(10-11)", "about": "Part of a network of reactions for the thermal atomic layer deposition of Ni2Al3 on itself. The slab was cut from the crystal at rev-vdW-DF2's lattice (a = 4.023, c = 4.895 Å), and is 8.5 Å thick, with its lowest 56% of atoms held and Al outermost. In rev-vdW-DF2 it had the lowest surface energy of 27 endings of 9 low-index faces that aren't polar, each in its smallest cell, at chemical potentials midway between those of the film's equilibria with its two neighbouring solids. In rev-vdW-DF2's tests of this slab with Cl, CO and an adatom, a finer k-mesh than the energies' moved an energy of adsorption by up to 0.01 eV (0.9%), a wider cell (where the site was the same) by 0.01 eV (0.9%), and more held layers by 0.04 eV (2.9%), where the percentages are of those energies' mean size.", "method": "Plane-wave PAW DFT in our DFT code. rev-vdW-DF2 made the structures and vibrations, from starts that learned potentials proposed, and r²SCAN+rVV10, optB88-vdW and RPBE are single points on those structures. optB88-vdW is close kin to rev-vdW-DF2, so their agreement shows little, and RPBE has no dispersion, so it binds large fragments too weakly. A star marks what is adsorbed. Each fragment is alone in its cell on a clean face, where a film that grows is crowded and rough. Energies are electronic, with no zero-point energy unless they say so. The slab is Al60Ni30, with its lowest 50 atoms held, in a cell of 1.21 nm² by 25 Å, with a dipole correction. Its k-mesh is 2×2 shifted for structures and 3×3 for energies, which are extrapolated from a Gaussian smearing of 0.2 eV. Each energy had a search for lower electronic states. rev-vdW-DF2's also tested for a magnet, and the other methods have spin only where it found one. Wavenumbers are with the slab held still, so by the reduced mass the stretch of a bond to one of its atoms is too low, by up to about half where that atom is much the lighter. Reactants and products are each at their lowest found, and apart, from runs that aren't among those timed here. Free molecules and solids were relaxed in rev-vdW-DF2 too, in cells and meshes of their own, and each method has one cutoff for them and the slab. Atoms count as bonded within 1.22 times the sum of their covalent radii plus 0.1 Å, and hollows of different stacking aren't told apart.", "search": "The learned potential PET-MAD began 18 scans and 40 guesses with the bonds half made, and refined the lowest, which it also tried at 24 other places. Another learned potential climbed from 32 copies of the lowest tops. DFT tried 2 of the lowest paths, and a lower one may exist. Moves between sites and conformers are taken to be faster than the step. One calculator jumped between all these structures, which is the likely cause of any warning on its trajectory's energy.", "known_errors": ["Against 15 barriers of small molecules on Ru, Rh, Ir and NiAl, derived from measurements (three are those of functionals that match molecular beams, one of them RPBE), the mean absolute error was 0.41 eV (46% of the mean size) in rev-vdW-DF2, 0.50 (55%) in r²SCAN+rVV10, 0.35 (39%) in optB88-vdW and 0.16 (18%) in RPBE. On average rev-vdW-DF2 put the 7 from the gas 0.56 eV (77%) too low, the 5 splittings on the surface 0.29 eV (31%) too low and the 3 recombinations 0.28 eV (22%) too high. In rev-vdW-DF2, 29 differences between them of over 0.2 eV (0.87 on average) were 58% off, and 86% had the right sign. So rev-vdW-DF2 missed our pass mark (0.2 eV and 25%, with differences under 50% off and 85% right in sign). RPBE met it. Trends between faces are barely tested. No measured case had a halogen, a precursor or a large ligand, or was on Mo or a silicide.", "A random 162 steps were searched again on PET-MAD alone, about three times as hard and from another seed. In rev-vdW-DF2 its top was over 0.1 eV lower (about 14% of a typical barrier) in 24, and that much higher in 11. Only 10 of the lower ones were converged saddles that lead to the products, and those were at most 0.5 eV lower.", "As a test of the program alone, VASP made r²SCAN+rVV10 single points on the same structures for 1099 steps of smaller fragments without spin. Its barriers differed from our DFT code's by a mean 0.004 eV (0.6% of their mean size), and by at most 0.03."], "outcome": "The top is a saddle that was converged on DFT's forces, with a negative curvature along its mode. DFT relaxations from its two sides gave the structures before and after it. Those could stop at 0.05 eV/Å, so either may be a shelf and no true minimum.", "top_above_the_reactants_eV": {"rev-vdW-DF2": 1.91, "r²SCAN+rVV10": 1.9, "optB88-vdW": 1.94, "RPBE": 1.95, "range": "0.05 eV, 3% of their mean size (0.04 eV without RPBE)"}, "top_above_the_free_molecule_eV": {"rev-vdW-DF2": -0.99, "r²SCAN+rVV10": -1.2, "optB88-vdW": -1.0, "RPBE": -0.33, "range": "0.87 eV, 99% of their mean size (0.21 eV without RPBE)", "signs": "agree"}, "reaction_energy_eV": {"rev-vdW-DF2": -1.43, "r²SCAN+rVV10": -1.81, "optB88-vdW": -1.43, "RPBE": -1.43, "range": "0.38 eV, 25% of their mean size (0.38 eV without RPBE)", "signs": "agree"}, "rates": {"about": "By transition-state theory, at kT/h over the highest in free energy of the top and the two sides, with no tunnelling, diffusion or count of equivalent paths. Where two fragments meet, a constant is per site, and is to be multiplied by both coverages. The adsorbate's atoms vibrate harmonically on a rigid slab, with imaginary modes and those under 50 cm⁻¹ raised to that, which understates the entropy of what is loosely bound.", "°C": [200, 300, 400], "forward": {"rev-vdW-DF2_zero_point_change_to_the_top_eV": -0.08, "rev-vdW-DF2_prefactor_over_the_top_at_300_°C_per_s": "1.3e+13", "log10_rate_constant_per_s": {"rev-vdW-DF2": [-6.5, -3.0, -0.5], "r²SCAN+rVV10": [-6.3, -2.9, -0.4], "optB88-vdW": [-6.8, -3.3, -0.8], "RPBE": [-6.9, -3.4, -0.9], "range": [0.6, 0.5, 0.5], "range_without_RPBE": [0.5, 0.4, 0.4]}}, "backward": {"rev-vdW-DF2_zero_point_change_to_the_top_eV": -0.03, "rev-vdW-DF2_prefactor_over_the_top_at_300_°C_per_s": "1.2e+13", "log10_rate_constant_per_s": {"rev-vdW-DF2": [-22.2, -16.0, -11.6], "r²SCAN+rVV10": [-26.1, -19.2, -14.4], "optB88-vdW": [-22.6, -16.3, -11.9], "RPBE": [-22.7, -16.4, -12.0], "range": [3.9, 3.2, 2.8], "range_without_RPBE": [3.9, 3.2, 2.8]}}, "from_the_gas": {"about": "Of an ideal gas that is trapped at every collision, and then either leaves or takes this step, on 15 sites a nm².", "collisions_per_site_and_s_at_10_Pa": [16000.0, 14000.0, 13000.0], "log10_chance_per_collision": {"rev-vdW-DF2": [0.0, 0.0, 0.0], "r²SCAN+rVV10": [0.0, 0.0, 0.0], "optB88-vdW": [0.0, 0.0, 0.0], "RPBE": [-0.4, -0.8, -1.2], "range": [0.4, 0.8, 1.2], "range_without_RPBE": [0.0, 0.0, 0.0]}}}, "in_rev-vdW-DF2": {"apart": {"C2H2*": "C to 2 Al (×2)", "CH*": "C to 4 Al"}, "along_the_path": {"before": {"eV_against_the_top_on_the_structures_mesh": -1.82, "parting_C1–C3_Å": 1.5, "bonded": "C to 2 Al (×2)"}, "top": {"eV_against_the_top_on_the_structures_mesh": 0.0, "parting_C1–C3_Å": 2.14, "bonded": "C to 2 Al and 1 Ni; C to 4 Al"}, "after": {"eV_against_the_top_on_the_structures_mesh": -1.97, "parting_C1–C3_Å": 3.13, "bonded": "C to 4 Al and 1 Ni; C to 4 Al"}}, "at_the_top": {"bonds_to_the_slab_Å": {"C1–Al(s)": [1.93, 1.93], "C1–Ni(s)": [2.34], "C3–Al(s)": [2.02, 2.08, 2.27, 2.4]}, "own_bonds_Å": {"C1–H2": 1.1, "C3–H4": 1.1}, "bader_charge_e": -3.12, "bader_charges_e": {"C1": -1.46, "H2": 0.04, "C3": -1.75, "H4": 0.04}, "work_function_eV": {"clean": 3.87, "with_it": 3.79}, "d_band_centre_of_the_bonded_atoms_when_clean_eV": -2.25, "largest_move_of_a_slab_atom_Å": 0.32, "wavenumbers_cm-1": "372i 235 393 441 482 558 634 718 762 832 2984 2989", "structure_Å": "C1 0.00 0.00 0.99; H2 -0.12 0.35 2.03; C3 0.58 -2.06 0.98; H4 0.62 -2.11 2.08; Ni(s) -0.10 0.91 -1.16; Al(s) -1.34 -1.00 0.03; Al(s) 1.68 -0.28 0.08; Al(s) 2.21 -2.91 0.00; Al(s) -0.42 -3.52 0.01"}}, "notes": ["No barrier was sought between the gas and its adsorbed state."], "run_times": ["a search for a fragment's poses with the learned potential PET-MAD (94 atoms): 139 s on 16 vCPUs (Intel Xeon).", "a search for a step's saddles with the learned potential PET-MAD (94 atoms): 740 s on 16 vCPUs (Intel Xeon).", "rev-vdW-DF2 search for a saddle and its ends in our DFT code, with the learned potential PET-MAD choosing the steps (94 atoms): 1,107 s on 16 vCPUs (AMD EPYC).", "rev-vdW-DF2 relaxation of a slab in our DFT code (90 atoms): 31 s on 16 vCPUs (AMD EPYC).", "rev-vdW-DF2 single point on a slab in our DFT code, with a search for lower electronic states, 3 runs (90 to 94 atoms): 43 to 650 s each on 16 vCPUs (Intel Xeon).", "r²SCAN+rVV10 single point on a slab in our DFT code, with a search for lower electronic states, 2 runs (90 to 94 atoms): 134 to 135 s each on 16 vCPUs (AMD EPYC).", "optB88-vdW single point on a slab in our DFT code, with a search for lower electronic states, 2 runs (90 to 94 atoms): 32 to 161 s each on 16 vCPUs (AMD EPYC, Intel Xeon).", "RPBE single point on a slab in our DFT code, with a search for lower electronic states, 2 runs (90 to 94 atoms): 42 to 98 s each on 16 vCPUs (AMD EPYC, Intel Xeon).", "searches for saddles and their ends with a learned potential, and not DFT (94 atoms): 11 s on one shared H100.", "rev-vdW-DF2 force constants of an adsorbate by finite differences in our DFT code (94 atoms): 1,483 s on 16 vCPUs (Intel Xeon)."]}